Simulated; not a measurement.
{"formula": "Sr2MnAsO6", "space_group": "I4/m", "property": "magnetocrystalline anisotropy and orbital moments", "method": {"name": "r²SCAN with spin–orbit coupling, in the projected form, by second variation", "program": "dft", "known_error": "Our tests hardly cover such a crystal, and so don't give its error. r²SCAN has no unique form for spins that can tilt. On 60 random magnets with small cells, in the DFT code but with older PAW data and coarser k-meshes, the spin–orbit part in its multicollinear form, which we trust less, differed from the projected form's by a median of 21%, and had the other sign for 6. In the projected form, second variation came within 10% of self-consistent runs for 56 of the 58 of those that had both."}, "notes": ["The anisotropy field is 2K/M, the magnetic hardness is √(K/μ₀M²), and the bound on the energy product is for a coercivity as large as that field.", "None of the insulators with first-row d³ or high-spin d⁵ ions that we set against measurement had a measured anisotropy over 0.3 meV per magnetic atom. Where the calculated one was larger, PBE and r²SCAN have differed by as much as a factor of two or three.", "The anisotropy is for 0 K, and includes the dipolar energy. We haven't tested the orbital moments against measurements.", "An element's sites are numbered as they come in the structure.", "The remaining notes are on the crystal's structure and ground state.", "In our tests on oxides, the gap in r²SCAN with a U missed measured ones by 0.5 eV on average, and was about as often too wide as too narrow.", "r²SCAN+U can choose the wrong magnetic order, or give one to a crystal that really has none."], "caution": "Some of these results are doubtful; see the notes after them.", "structure": {"cell": {"a": 5.341, "c": 8.052}, "sites": [["Sr", "4d", 0, 0.5, 0.25], ["Mn", "2a", 0, 0, 0], ["As", "2b", 0, 0, 0.5], ["O", "4e", 0, 0, 0.2766], ["O", "8h", 0.2251, 0.2824, 0]], "relaxed_in": "r²SCAN+U (U = 1.7 eV on Mn)", "starting_structure": "a calculated one from the Alexandria database"}, "values": {"anisotropy_constant_MJ_per_m3": 0.89, "anisotropy_energy_meV_per_magnetic_atom": 0.63, "easy_axis": "c", "direction_is_clear_of_the_known_error": null, "anisotropy_field_T": 5.5, "magnetic_hardness_parameter": 2.6, "bound_on_the_energy_product_kJ_per_m3": 33, "spin_magnetisation_T": 0.41, "orbital_moments_μB": {"spins along c": {"Mn": -0.024}, "spins along a": {"Mn": -0.004}}}, "ground_state": {"method": "r²SCAN+U", "program": "dft", "energy_above_hull_meV_per_atom": 99, "magnetic_order": "ferromagnetic"}, "notes_on_the_results": {"notes": ["These values may be far off, even in sign, since it is an insulator whose Mn has 4 of one spin's d orbitals, and none of the other's, over 80% full.", "Spin–orbit coupling is added to the collinear state by second variation. In r²SCAN the spin moments within atomic spheres are Mn 3.25, O2 0.04 μB. This calculation leaves out the U, so its moments and gap differ from the ground state's. Without spin–orbit coupling, and on a rough k-mesh, the gap is about 0.4 eV.", "The easy axis comes out as c. Spins at right angles to it, along a, cost 0.63 meV per magnetic atom more, so K = 0.89 MJ/m³.", "In meV per magnetic atom, the energy along a less that along c is made of +0.64 from spin–orbit coupling in second variation and −0.01 from the dipolar fields between the atoms (without a sample's shape). Half the change in each element's spin–orbit energy is Sr +0.00, Mn +0.66, As +0.00, O −0.02. That splits what two elements cause together equally between them, and would add up to the first part if second order were exact.", "Orbital moments are means over a site's atoms, projected on orthogonalised (Löwdin) atomic orbitals, in second variation, and positive where parallel to the atom's spin.", "The dipolar part is summed over the spin density of the run without spin–orbit coupling. It leaves out each atom's field on itself, taking an atom to be all the points that lie nearest to it. With touching spheres as the atoms, it would be +0.01 meV per magnetic atom, in place of −0.01.", "In its projected form, r²SCAN sees the spin density only along the direction that is being tested, so a tilt of the spins away from that direction has no exchange field.", "The finest k-mesh has 1,000 points, with a smearing of 0.05 eV. The directions are compared by their free energies at that smearing. The PAW data and the cutoff, of 594 eV, are the defaults of the DFT code.", "The remaining notes are on the crystal's structure and ground state.", "The gap depends on the magnetic order: on the k-points of the final runs in r²SCAN+U, an order with opposed spins at +11.3 meV per Mn has a gap about 0.5 eV wider than the given order's."]}, "run_times": {"this_property": ["r²SCAN single point (10 atoms, 5×5×5 k-mesh, spin-polarised): 14 s on 4 vCPUs (Intel Xeon).", "NumPy and SciPy, dipolar sum over the spin density: 6 s on 4 vCPUs (Intel Xeon).", "r²SCAN single point with force-theorem magnetic anisotropy, continued from the converged state (10 atoms, 5×5×5 k-mesh, 10×10×10 k-mesh for the non-self-consistent bands, spin-polarised): 84 s on 4 vCPUs (Intel Xeon).", "Together these used 6.9 vCPU-minutes."]}}